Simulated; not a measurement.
{"material": "amorphous Nb₀.₉Ga₀.₁O₂.₄ on InGaAs₂", "family": "amorphous insulators on silicon, germanium and other cubic channels", "design": {"channel": "InGaAs2", "host": "Nb", "guest": "Ga", "share": 0.1, "nitrogen": 0}, "what": "one periodic stack of amorphous Nb₀.₉Ga₀.₁O₂.₄ and InGaAs₂(001), with two interfaces", "formula": "Ga28In24Nb36As40O108", "method": "A stack is periodic, with two abrupt interfaces on InGaAs₂(001), and has no native oxide, interlayer, hydrogen or fixed charge. Both of the channel's faces end in Ga and In. The insulator has just enough extra anions to take the electrons of the faces' cut bonds. The channel is an unstrained, ordered cell of eight atoms, and not a random alloy. The insulator was melted and quenched between the faces by the learned potential PET-MAD, with every mass set to 25 u, under restraints that keep the channel whole, its back bonds free of anions, the anions apart and the film unpolarised. Then r²SCAN relaxed it for up to about eight steps at one k-point, with the channel's inner planes held, and lined up the two sides by the potentials at their atoms. The insulator's edges are medians over 6 cells of the glass alone, which PET-MAD quenched and r²SCAN relaxed. They are from PBE0 with 1/ε∞ of exact exchange, in one snapshot of PET-MAD's zero-point and 300 K vibrations. The channel's edges are HSE06's at r²SCAN's lattice, with the valence edge raised as spin–orbit coupling raises r²SCAN's. The code is our DFT code, but for the channel's lattice and spin–orbit shift and the glass's ε∞, which are VASP's.", "check_against_measurements": {"summary": "This method failed its check, against internal photoemission from one group on 12 channels and photoemission from seven groups on silicon. Between channels, a change in the insulator's conduction edge over the channel's valence edge was 0.68 eV off (root mean square), where 0.5 was allowed and predicting no change gives 0.70. A change of insulator was 0.69 eV off for electrons, against 0.64, and 0.87 for holes, against 0.92. Without silica, both were about twice as far off as predicting no change. Against internal photoemission, the conduction edges of insulators other than silica lay 0.5 eV too low on silicon, on average, and 0.5 eV too high on germanium. Barriers for holes were 0.7 eV too high on average, and Al₂O₃'s and HfO₂'s on silicon 0.9 to 2.3 eV too high. Nine of the alloy channels weren't compared, SiGe among them. The channel's gap, which the barrier for electrons subtracts, is unchecked, as are the density, the permittivity and the bonds.", "properties": {}}, "caveats": ["The potential feels no long-range field, and it sets where the ions near the interface end up, and so the interface's dipole. Melting eight pairs again in r²SCAN moved their mean barriers by up to 0.7 eV, and the standard errors leave that out.", "A stack has a gap if r²SCAN gives it over 0.3 eV at its one k-point. The others are averaged in, and the mean is unsound if they are the majority.", "By our own rule, a cell is partly crystallised if its cations' strongest Bragg peak is over half a perfect crystal's. Glassy ones have 0.15 to 0.4 of it, and some lie between.", "The hybrid's gaps of these glasses can miss those of real films by about 2 eV either way. Silica's is 9.9 eV against a measured 8.9 (Afanas'ev and Stesmans, 2000)."], "this_stack": {"electron_barrier_ev": 1.743, "hole_barrier_ev": 3.145, "r2scan_gap_at_one_k_point_ev": 1.303}, "mean_of_all_stacks": {"electron_barrier_ev": 1.681, "hole_barrier_ev": 3.207, "percent_with_a_gap": 100.0}, "partly_crystallised": false, "strongest_bragg_peak_of_the_cations": 0.212, "mean_atom_of_the_channel_faces": {"bonds_to_insulator_anions": 2.375, "bonds_to_insulator_cations": 0.188, "bonds_along_the_face": 0.0, "share_with_under_four_bonds": 0.0}, "largest_force_left_ev_angstrom": 0.137, "quench_ps": 14.1, "structure_from_learned_potential": {"lattice_angstrom": [[11.782, 0.0, 0.0], [0.0, 11.782, 0.0], [0.0, 0.0, 37.15]], "sites_fractional": [["Ga", 0.9857, 0.016, 0.3953], ["In", 0.2726, 0.3024, 0.4116], ["Ga", 0.9922, 0.494, 0.3942], ["In", 0.3008, 0.8081, 0.4064], ["Ga", 0.4848, 0.0132, 0.3883], ["In", 0.7503, 0.2626, 0.3958], ["Ga", 0.4916, 0.4996, 0.3784], ["In", 0.6964, 0.7006, 0.3994], ["As", 0.1269, 0.3776, 0.3591], ["As", 0.3699, 0.1519, 0.3571], ["As", 0.1217, 0.8842, 0.363], ["As", 0.3706, 0.648, 0.3542], ["As", 0.6185, 0.3687, 0.3509], ["As", 0.875, 0.1321, 0.3541], ["As", 0.6109, 0.8698, 0.3588], ["As", 0.8759, 0.6301, 0.36], ["Ga", 0.0053, 0.2537, 0.3178], ["In", 0.2492, 0.0052, 0.3192], ["Ga", 0.004, 0.7579, 0.3206], ["In", 0.2496, 0.5034, 0.3168], ["Ga", 0.4941, 0.2441, 0.315], ["In", 0.746, 0.994, 0.3173], ["Ga", 0.4995, 0.7531, 0.3157], ["In", 0.7573, 0.5056, 0.3158], ["As", 0.1151, 0.125, 0.2775], ["As", 0.385, 0.375, 0.2775], ["As", 0.1151, 0.625, 0.2775], ["As", 0.385, 0.875, 0.2775], ["As", 0.6151, 0.125, 0.2775], ["As", 0.885, 0.375, 0.2775], ["As", 0.6151, 0.625, 0.2775], ["As", 0.885, 0.875, 0.2775], ["Ga", 0.0, 0.0, 0.2378], ["In", 0.25, 0.25, 0.2378], ["Ga", 0.0, 0.5, 0.2378], ["In", 0.25, 0.75, 0.2378], ["Ga", 0.5, 0.0, 0.2378], ["In", 0.75, 0.25, 0.2378], ["Ga", 0.5, 0.5, 0.2378], ["In", 0.75, 0.75, 0.2378], ["As", 0.1151, 0.375, 0.1982], ["As", 0.385, 0.125, 0.1982], ["As", 0.1151, 0.875, 0.1982], ["As", 0.385, 0.625, 0.1982], ["As", 0.6151, 0.375, 0.1982], ["As", 0.885, 0.125, 0.1982], ["As", 0.6151, 0.875, 0.1982], ["As", 0.885, 0.625, 0.1982], ["Ga", 0.0, 0.25, 0.1586], ["In", 0.25, 0.0, 0.1586], ["Ga", 0.0, 0.75, 0.1586], ["In", 0.25, 0.5, 0.1586], ["Ga", 0.5, 0.25, 0.1586], ["In", 0.75, 0.0, 0.1586], ["Ga", 0.5, 0.75, 0.1586], ["In", 0.75, 0.5, 0.1586], ["As", 0.1151, 0.125, 0.1189], ["As", 0.385, 0.375, 0.1189], ["As", 0.1151, 0.625, 0.1189], ["As", 0.385, 0.875, 0.1189], ["As", 0.6151, 0.125, 0.1189], ["As", 0.885, 0.375, 0.1189], ["As", 0.6151, 0.625, 0.1189], ["As", 0.885, 0.875, 0.1189], ["Ga", 0.0114, 0.9972, 0.0793], ["In", 0.2409, 0.2568, 0.0776], ["Ga", 0.9937, 0.5078, 0.0791], ["In", 0.2355, 0.7613, 0.0811], ["Ga", 0.4951, 0.0106, 0.0808], ["In", 0.7399, 0.2586, 0.0755], ["Ga", 0.4982, 0.497, 0.0802], ["In", 0.7532, 0.7484, 0.0807], ["As", 0.1138, 0.4002, 0.0381], ["As", 0.3684, 0.1147, 0.039], ["As", 0.0972, 0.8606, 0.0373], ["As", 0.37, 0.6222, 0.0472], ["As", 0.596, 0.3838, 0.0334], ["As", 0.8994, 0.1349, 0.042], ["As", 0.6252, 0.8912, 0.0458], ["As", 0.872, 0.626, 0.0358], ["Ga", 0.001, 0.2688, 0.0018], ["In", 0.2719, 0.9425, 0.004], ["Ga", 0.9388, 0.7405, 0.9831], ["In", 0.2608, 0.5148, 0.9941], ["Ga", 0.4548, 0.2556, 0.9993], ["In", 0.7869, 0.9858, 0.0069], ["Ga", 0.4976, 0.7566, 0.0202], ["In", 0.6981, 0.5553, 0.9966], ["Nb", 0.4943, 0.826, 0.7056], ["O", 0.2749, 0.2687, 0.8376], ["O", 0.5735, 0.666, 0.8166], ["Nb", 0.8628, 0.9508, 0.9186], ["O", 0.3397, 0.7017, 0.7685], ["Nb", 0.6315, 0.131, 0.9513], ["O", 0.5771, 0.7363, 0.6736], ["Nb", 0.204, 0.9644, 0.7478], ["Nb", 0.7381, 0.7108, 0.9127], ["O", 0.9292, 0.0674, 0.5731], ["O", 0.1141, 0.0716, 0.6271], ["Nb", 0.7125, 0.4321, 0.7156], ["O", 0.7548, 0.5821, 0.7079], ["O", 0.714, 0.4821, 0.9447], ["Nb", 0.6401, 0.5543, 0.8419], ["O", 0.3584, 0.9591, 0.7499], ["Nb", 0.8449, 0.8581, 0.4628], ["O", 0.9153, 0.3043, 0.4957], ["Ga", 0.068, 0.7537, 0.9127], ["O", 0.2758, 0.699, 0.8422], ["O", 0.478, 0.2117, 0.8704], ["O", 0.1265, 0.3195, 0.4476], ["Nb", 0.12, 0.2423, 0.8462], ["Nb", 0.8238, 0.9418, 0.6528], ["O", 0.771, 0.2465, 0.45], ["Nb", 0.5793, 0.8937, 0.5095], ["Ga", 0.0359, 0.9782, 0.5965], ["O", 0.2508, 0.891, 0.8143], ["O", 0.5686, 0.1053, 0.422], ["O", 0.4738, 0.8527, 0.8419], ["O", 0.7597, 0.6181, 0.8707], ["Nb", 0.5795, 0.8353, 0.8007], ["O", 0.7978, 0.6641, 0.6348], ["O", 0.8154, 0.3182, 0.8796], ["O", 0.3564, 0.5951, 0.9533], ["Nb", 0.3253, 0.8398, 0.8567], ["O", 0.7776, 0.7246, 0.4481], ["O", 0.9979, 0.1262, 0.432], ["Nb", 0.4065, 0.3659, 0.8563], ["Nb", 0.2163, 0.2442, 0.75], ["O", 0.2216, 0.9754, 0.9529], ["O", 0.9606, 0.2057, 0.8308], ["O", 0.3328, 0.0002, 0.8822], ["O", 0.1462, 0.2325, 0.7063], ["O", 0.1614, 0.0992, 0.7713], ["O", 0.6983, 0.4532, 0.8103], ["Nb", 0.0778, 0.4775, 0.8955], ["O", 0.7184, 0.8653, 0.9102], ["O", 0.3838, 0.9524, 0.4191], ["Nb", 0.4241, 0.1147, 0.9037], ["O", 0.5755, 0.5752, 0.4149], ["O", 0.169, 0.0104, 0.7016], ["O", 0.681, 0.9048, 0.473], ["O", 0.4679, 0.003, 0.4954], ["O", 0.5591, 0.7888, 0.7515], ["O", 0.6219, 0.1346, 0.9997], ["O", 0.1815, 0.7617, 0.446], ["Nb", 0.8119, 0.3745, 0.9304], ["O", 0.5719, 0.6746, 0.9849], ["Ga", 0.8107, 0.2238, 0.6629], ["O", 0.9117, 0.3671, 0.4126], ["O", 0.011, 0.0167, 0.9207], ["O", 0.7562, 0.1802, 0.5347], ["O", 0.0954, 0.4295, 0.8456], ["O", 0.0409, 0.5595, 0.4371], ["O", 0.129, 0.8282, 0.7587], ["O", 0.5976, 0.1941, 0.75], ["O", 0.7138, 0.2116, 0.8153], ["O", 0.8688, 0.006, 0.495], ["Nb", 0.9796, 0.2725, 0.4496], ["O", 0.335, 0.371, 0.9004], ["O", 0.8927, 0.3243, 0.9697], ["O", 0.2683, 0.1594, 0.9199], ["O", 0.8916, 0.9146, 0.4199], ["O", 0.7084, 0.4366, 0.5155], ["O", 0.3538, 0.8006, 0.6961], ["Nb", 0.2198, 0.7334, 0.7919], ["O", 0.7544, 0.0877, 0.6522], ["O", 0.9608, 0.2333, 0.6637], ["O", 0.1327, 0.0969, 0.863], ["O", 0.1311, 0.5894, 0.7896], ["O", 0.583, 0.6777, 0.9153], ["O", 0.8199, 0.0582, 0.8799], ["Nb", 0.7457, 0.2906, 0.499], ["O", 0.6904, 0.2602, 0.9317], ["O", 0.5344, 0.5276, 0.566], ["O", 0.2767, 0.5482, 0.4671], ["O", 0.1094, 0.2988, 0.8964], ["Nb", 0.2247, 0.3024, 0.9411], ["O", 0.5784, 0.4212, 0.7419], ["O", 0.7233, 0.3405, 0.6736], ["O", 0.1018, 0.8899, 0.5607], ["O", 0.1035, 0.6268, 0.8869], ["O", 0.7317, 0.661, 0.5599], ["O", 0.9309, 0.478, 0.9111], ["O", 0.5316, 0.9929, 0.7058], ["O", 0.3958, 0.4405, 0.4154], ["O", 0.8667, 0.8583, 0.5495], ["Nb", 0.8206, 0.1914, 0.8507], ["O", 0.5321, 0.4679, 0.8675], ["Nb", 0.4462, 0.7148, 0.9443], ["Nb", 0.0174, 0.7766, 0.5395], ["Nb", 0.6277, 0.3186, 0.782], ["Nb", 0.4892, 0.1356, 0.4641], ["O", 0.3611, 0.2115, 0.4518], ["Nb", 0.4363, 0.569, 0.4501], ["Nb", 0.4905, 0.0734, 0.747], ["O", 0.1173, 0.2328, 0.9699], ["O", 0.3277, 0.3456, 0.9799], ["Nb", 0.1982, 0.4524, 0.8004], ["O", 0.374, 0.7859, 0.9076], ["O", 0.9191, 0.8037, 0.9033], ["Nb", 0.8187, 0.0246, 0.5407], ["O", 0.5435, 0.9982, 0.7868], ["O", 0.1614, 0.8605, 0.8896], ["O", 0.7819, 0.8435, 0.6881], ["O", 0.9456, 0.8791, 0.6229], ["O", 0.118, 0.3034, 0.7921], ["Nb", 0.0682, 0.1133, 0.6729], ["O", 0.9648, 0.686, 0.5765], ["O", 0.1138, 0.6623, 0.5176], ["Nb", 0.6173, 0.5766, 0.5325], ["O", 0.4045, 0.8247, 0.9837], ["O", 0.7846, 0.3565, 0.7508], ["O", 0.7178, 0.8562, 0.8132], ["O", 0.7733, 0.0479, 0.9519], ["O", 0.5512, 0.0286, 0.918], ["O", 0.967, 0.795, 0.4882], ["O", 0.1593, 0.457, 0.9414], ["O", 0.557, 0.7425, 0.5204], ["O", 0.4998, 0.3263, 0.809], ["O", 0.3626, 0.1839, 0.7451], ["O", 0.263, 0.402, 0.7565], ["O", 0.4694, 0.1955, 0.9508], ["O", 0.0709, 0.7162, 0.9598], ["O", 0.951, 0.0145, 0.6811], ["O", 0.8862, 0.8858, 0.9719], ["Ga", 0.726, 0.6988, 0.6777], ["Nb", 0.8158, 0.7464, 0.5934], ["O", 0.3273, 0.4802, 0.8283], ["Nb", 0.1428, 0.6317, 0.4677], ["O", 0.6608, 0.9649, 0.5456], ["O", 0.4169, 0.7182, 0.4436], ["O", 0.5826, 0.2367, 0.4881], ["Nb", 0.1674, 0.0106, 0.9085], ["O", 0.7354, 0.8743, 0.6132], ["O", 0.5183, 0.5376, 0.4902], ["O", 0.8088, 0.6758, 0.9561]]}, "structure_after_r2scan": {"lattice_angstrom": [[11.782, 0.0, 0.0], [0.0, 11.782, 0.0], [0.0, 0.0, 37.15]], "sites_fractional": [["Ga", 0.9948, 0.0089, 0.3941], ["In", 0.2851, 0.2949, 0.4141], ["Ga", 0.0024, 0.492, 0.3938], ["In", 0.3299, 0.8148, 0.4111], ["Ga", 0.5014, 0.0134, 0.3819], ["In", 0.7242, 0.2198, 0.3965], ["Ga", 0.4961, 0.4945, 0.3779], ["In", 0.7061, 0.6938, 0.3992], ["As", 0.134, 0.3706, 0.3597], ["As", 0.3718, 0.1495, 0.3564], ["As", 0.1332, 0.8777, 0.3645], ["As", 0.3746, 0.6476, 0.3558], ["As", 0.6227, 0.3611, 0.3519], ["As", 0.8779, 0.1274, 0.3545], ["As", 0.6187, 0.8612, 0.3571], ["As", 0.8825, 0.6268, 0.3592], ["Ga", 0.0059, 0.255, 0.3183], ["In", 0.2479, 0.0027, 0.3188], ["Ga", 0.0074, 0.7578, 0.3206], ["In", 0.2497, 0.5036, 0.3177], ["Ga", 0.4957, 0.2466, 0.3146], ["In", 0.7486, 0.9948, 0.3167], ["Ga", 0.4992, 0.7506, 0.3154], ["In", 0.757, 0.5035, 0.3166], ["As", 0.1151, 0.125, 0.2775], ["As", 0.385, 0.375, 0.2775], ["As", 0.1151, 0.625, 0.2775], ["As", 0.385, 0.875, 0.2775], ["As", 0.6151, 0.125, 0.2775], ["As", 0.885, 0.375, 0.2775], ["As", 0.6151, 0.625, 0.2775], ["As", 0.885, 0.875, 0.2775], ["Ga", 0.0, 0.0, 0.2378], ["In", 0.25, 0.25, 0.2378], ["Ga", 0.0, 0.5, 0.2378], ["In", 0.25, 0.75, 0.2378], ["Ga", 0.5, 0.0, 0.2378], ["In", 0.75, 0.25, 0.2378], ["Ga", 0.5, 0.5, 0.2378], ["In", 0.75, 0.75, 0.2378], ["As", 0.1151, 0.375, 0.1982], ["As", 0.385, 0.125, 0.1982], ["As", 0.1151, 0.875, 0.1982], ["As", 0.385, 0.625, 0.1982], ["As", 0.6151, 0.375, 0.1982], ["As", 0.885, 0.125, 0.1982], ["As", 0.6151, 0.875, 0.1982], ["As", 0.885, 0.625, 0.1982], ["Ga", 0.0, 0.25, 0.1586], ["In", 0.25, 0.0, 0.1586], ["Ga", 0.0, 0.75, 0.1586], ["In", 0.25, 0.5, 0.1586], ["Ga", 0.5, 0.25, 0.1586], ["In", 0.75, 0.0, 0.1586], ["Ga", 0.5, 0.75, 0.1586], ["In", 0.75, 0.5, 0.1586], ["As", 0.1151, 0.125, 0.1189], ["As", 0.385, 0.375, 0.1189], ["As", 0.1151, 0.625, 0.1189], ["As", 0.385, 0.875, 0.1189], ["As", 0.6151, 0.125, 0.1189], ["As", 0.885, 0.375, 0.1189], ["As", 0.6151, 0.625, 0.1189], ["As", 0.885, 0.875, 0.1189], ["Ga", 0.0128, 0.9948, 0.0789], ["In", 0.2478, 0.2514, 0.0773], ["Ga", 0.9996, 0.5007, 0.0795], ["In", 0.2428, 0.7534, 0.0809], ["Ga", 0.5028, 0.003, 0.0802], ["In", 0.7443, 0.2522, 0.0753], ["Ga", 0.4956, 0.495, 0.0784], ["In", 0.7598, 0.74, 0.082], ["As", 0.1206, 0.3973, 0.0371], ["As", 0.3763, 0.1089, 0.0385], ["As", 0.1006, 0.8548, 0.0379], ["As", 0.3602, 0.6093, 0.0433], ["As", 0.5975, 0.3738, 0.0324], ["As", 0.8994, 0.1267, 0.04], ["As", 0.6303, 0.875, 0.0463], ["As", 0.875, 0.6114, 0.0376], ["Ga", 0.0067, 0.2631, 0.0024], ["In", 0.2804, 0.9335, 0.0057], ["Ga", 0.9465, 0.7156, 0.9847], ["In", 0.2059, 0.5426, 0.9856], ["Ga", 0.4525, 0.2542, 0.9979], ["In", 0.7955, 0.9634, 0.0068], ["Ga", 0.5005, 0.7406, 0.0216], ["In", 0.7047, 0.5382, 0.9956], ["Nb", 0.5219, 0.7615, 0.6993], ["O", 0.2834, 0.2512, 0.8354], ["O", 0.5734, 0.6032, 0.8141], ["Nb", 0.8724, 0.9149, 0.919], ["O", 0.3827, 0.6843, 0.7784], ["Nb", 0.6372, 0.1063, 0.9563], ["O", 0.5923, 0.6601, 0.6676], ["Nb", 0.2117, 0.9178, 0.7575], ["Nb", 0.7342, 0.6652, 0.9147], ["O", 0.929, 0.0223, 0.5788], ["O", 0.1181, 0.0181, 0.6338], ["Nb", 0.7238, 0.3751, 0.7151], ["O", 0.7747, 0.5217, 0.7058], ["O", 0.7192, 0.4725, 0.9398], ["Nb", 0.6562, 0.5071, 0.8408], ["O", 0.36, 0.9084, 0.7458], ["Nb", 0.8692, 0.8356, 0.4624], ["O", 0.923, 0.2807, 0.4953], ["Ga", 0.0883, 0.7204, 0.9141], ["O", 0.2854, 0.6761, 0.8482], ["O", 0.4871, 0.1818, 0.8714], ["O", 0.1405, 0.3087, 0.4487], ["Nb", 0.1269, 0.2071, 0.8443], ["Nb", 0.824, 0.8856, 0.6518], ["O", 0.7874, 0.2308, 0.4474], ["Nb", 0.5957, 0.8636, 0.5079], ["Ga", 0.0413, 0.9339, 0.6002], ["O", 0.2685, 0.8628, 0.8145], ["O", 0.5929, 0.1029, 0.4142], ["O", 0.4885, 0.81, 0.8398], ["O", 0.7639, 0.5882, 0.8704], ["Nb", 0.5793, 0.7662, 0.7946], ["O", 0.82, 0.6105, 0.6317], ["O", 0.7802, 0.2476, 0.89], ["O", 0.3421, 0.5902, 0.9522], ["Nb", 0.3468, 0.8218, 0.8581], ["O", 0.7965, 0.7062, 0.4468], ["O", 0.0105, 0.1202, 0.4292], ["Nb", 0.4193, 0.3364, 0.8577], ["Nb", 0.2275, 0.1924, 0.7508], ["O", 0.2247, 0.9477, 0.9541], ["O", 0.9602, 0.1921, 0.8382], ["O", 0.3433, 0.9776, 0.8829], ["O", 0.1469, 0.1818, 0.7092], ["O", 0.1799, 0.0606, 0.7799], ["O", 0.7146, 0.4001, 0.8112], ["Nb", 0.0732, 0.4402, 0.89], ["O", 0.7328, 0.8208, 0.9111], ["O", 0.4223, 0.9623, 0.4218], ["Nb", 0.4313, 0.0923, 0.9066], ["O", 0.5815, 0.5724, 0.4135], ["O", 0.1467, 0.9601, 0.7136], ["O", 0.7028, 0.8826, 0.4731], ["O", 0.4825, 0.9682, 0.4932], ["O", 0.5833, 0.721, 0.7447], ["O", 0.6192, 0.0771, 0.0023], ["O", 0.2015, 0.7829, 0.448], ["Nb", 0.8095, 0.3491, 0.9328], ["O", 0.5757, 0.6593, 0.9853], ["Ga", 0.8088, 0.1635, 0.6635], ["O", 0.9297, 0.3704, 0.4159], ["O", 0.0168, 0.9966, 0.9199], ["O", 0.7767, 0.1435, 0.5329], ["O", 0.1066, 0.4022, 0.8416], ["O", 0.0577, 0.5764, 0.4322], ["O", 0.1475, 0.7741, 0.7655], ["O", 0.5975, 0.1403, 0.7514], ["O", 0.7211, 0.1611, 0.8157], ["O", 0.8962, 0.9712, 0.4969], ["Nb", 0.9909, 0.265, 0.4484], ["O", 0.3434, 0.343, 0.9004], ["O", 0.9101, 0.3382, 0.9703], ["O", 0.2742, 0.134, 0.9227], ["O", 0.9089, 0.9008, 0.4202], ["O", 0.7063, 0.3983, 0.5131], ["O", 0.3811, 0.7317, 0.6946], ["Nb", 0.2489, 0.6888, 0.7974], ["O", 0.7527, 0.0305, 0.6502], ["O", 0.9572, 0.1769, 0.6696], ["O", 0.1477, 0.0647, 0.8612], ["O", 0.1728, 0.5447, 0.7864], ["O", 0.5797, 0.6444, 0.9166], ["O", 0.8293, 0.0055, 0.876], ["Nb", 0.7572, 0.2564, 0.497], ["O", 0.7035, 0.25, 0.9562], ["O", 0.541, 0.4982, 0.5646], ["O", 0.283, 0.5642, 0.4613], ["O", 0.1211, 0.2699, 0.8933], ["Nb", 0.2265, 0.2819, 0.9423], ["O", 0.5905, 0.3716, 0.7418], ["O", 0.7221, 0.2822, 0.6734], ["O", 0.1131, 0.8601, 0.5631], ["O", 0.0981, 0.5928, 0.8876], ["O", 0.7496, 0.6136, 0.5572], ["O", 0.9219, 0.422, 0.8993], ["O", 0.5423, 0.9342, 0.7021], ["O", 0.4043, 0.435, 0.4157], ["O", 0.8804, 0.816, 0.5473], ["Nb", 0.8191, 0.1478, 0.8537], ["O", 0.5533, 0.4251, 0.8694], ["Nb", 0.4486, 0.6982, 0.9467], ["Nb", 0.0351, 0.7458, 0.5397], ["Nb", 0.6346, 0.2662, 0.7818], ["Nb", 0.4987, 0.0941, 0.4582], ["O", 0.3818, 0.1898, 0.4509], ["Nb", 0.4442, 0.5684, 0.4495], ["Nb", 0.4974, 0.0134, 0.7428], ["O", 0.1164, 0.2127, 0.97], ["O", 0.3257, 0.3286, 0.9784], ["Nb", 0.2253, 0.4037, 0.8001], ["O", 0.3953, 0.7772, 0.9084], ["O", 0.9453, 0.7785, 0.9064], ["Nb", 0.8311, 0.9904, 0.5413], ["O", 0.5485, 0.9317, 0.781], ["O", 0.174, 0.8337, 0.8924], ["O", 0.7765, 0.7856, 0.6862], ["O", 0.9506, 0.8273, 0.6233], ["O", 0.126, 0.2645, 0.791], ["Nb", 0.0644, 0.0572, 0.6788], ["O", 0.9841, 0.6464, 0.5743], ["O", 0.1415, 0.646, 0.5174], ["Nb", 0.6249, 0.5417, 0.5306], ["O", 0.4105, 0.8123, 0.9845], ["O", 0.7941, 0.2966, 0.75], ["O", 0.7179, 0.7828, 0.8068], ["O", 0.7775, 0.0204, 0.9498], ["O", 0.5557, 0.0062, 0.9213], ["O", 0.9946, 0.7603, 0.4855], ["O", 0.1513, 0.4311, 0.9382], ["O", 0.5799, 0.7121, 0.5191], ["O", 0.5112, 0.2854, 0.8096], ["O", 0.3683, 0.1263, 0.7416], ["O", 0.2883, 0.3454, 0.7575], ["O", 0.4816, 0.1821, 0.9519], ["O", 0.0857, 0.6736, 0.9627], ["O", 0.9445, 0.9574, 0.6822], ["O", 0.8977, 0.8608, 0.9724], ["Ga", 0.7434, 0.634, 0.674], ["Nb", 0.8322, 0.698, 0.5909], ["O", 0.3514, 0.4527, 0.828], ["Nb", 0.1489, 0.6495, 0.4654], ["O", 0.6763, 0.9317, 0.5455], ["O", 0.4435, 0.7231, 0.4465], ["O", 0.6039, 0.1804, 0.4838], ["Nb", 0.173, 0.9854, 0.9099], ["O", 0.742, 0.8182, 0.6111], ["O", 0.5181, 0.518, 0.489], ["O", 0.8208, 0.6489, 0.9575]]}, "definitions": "The barrier for holes is the channel's valence edge less the insulator's, and that for electrons is the insulator's conduction edge less the channel's. By our own rule, the glass's valence edge passes over one filled level for every 20 anions, which in oxides usually puts it 0.2 to 0.7 eV under the highest, and with nitrogen can put it further. Its conduction edge passes over up to as many empty levels that are spread over fewer than ten atoms.", "run_times": ["r²SCAN and HSE06 on the channel's crystal in our DFT code (8 atoms): 279 s on 16 vCPUs (AMD EPYC).", "melt, quench and vibrations of the glass with PET-MAD, 6 runs (102 atoms): 2,081 to 2,597 s each on 4 vCPUs (AMD EPYC).", "r²SCAN relaxation of the glass in our DFT code, 6 runs (102 atoms): 242 to 1,016 s each on 16 vCPUs (AMD EPYC, Intel Xeon).", "levels of the glass in our DFT code, once with HSE06 and twice with dielectric-dependent PBE0, 6 runs (102 atoms): 358 to 429 s each on 16 vCPUs (AMD EPYC).", "melt and quench of the insulator on the channel with PET-MAD, 10 runs (236 atoms): 868 to 1,286 s each on 16 vCPUs (AMD EPYC).", "r²SCAN relaxation of the stack in our DFT code, 10 runs (236 atoms): 397 to 866 s each on 16 vCPUs (AMD EPYC, Intel Xeon)."]}